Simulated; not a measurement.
{"formula": "La3CuAg", "space_group": "Cmcm", "property": "orbital make-up of the electronic states", "method": {"name": "r²SCAN, with Löwdin's projections of the states", "program": "our DFT code", "known_error": "In our tests on 61 crystals, our DFT code and VASP agreed within 0.05 eV on a centre and 1 point on a share nine times in ten, but another choice of orbitals often changes a share by 10 to 60% of itself, and typically moves a centre by 0.1 eV, or by 0.3 for an early metal's d and 0.7 for a metal's p."}, "notes": ["Our DFT code projects the states on free atoms' orbitals, made orthogonal by Löwdin's method, and our own script averages over energy, so counts and shares are approximate.", "A shell's centre is the mean energy of the middle 80% of its filled states, over all its element's atoms, and its marks are the means around their 10% and 90% points. Its count includes its share of the bonds, so a formally empty shell has one too.", "Energies are from the Fermi level, and states are counted down to −12 eV, or −17 for La 5d. A shell may have gaps between its marks, so its centre is a mean and needn't be a level. Weight in a distant band can pull a mark far out, and the centre too.", "Densities of states are of both spins, and are converged to about 5%, except beside narrow peaks and in dips. Those at the Fermi level are averaged over about 0.1 eV, so beside a steep edge they take in its tail.", "The rest of the states lies in shells that aren't named, such as most elements' outer s, or in no orbital, as between the atoms. Most metals' empty p shells aren't projected on, so their neighbours' counts and shares take in part of that weight.", "The d shell of La is wide enough to take in part of the neighbours' states, so its weight in the filled states and at the Fermi level can be too high.", "The f shell of La is empty in the free atom, so its count is mixed in from other states, and its weight in the filled states and at the Fermi level depends much on the projection.", "The remaining notes are on the crystal's structure and ground state.", "r²SCAN can give a metal moments that are too large, or that the real one lacks, and can choose the wrong order."], "values": {"filled_shells": {"La 5d": {"electrons_per_atom": 2.3, "centre_eV": -1.41, "lower_mark_eV": -3.8, "upper_mark_eV": -0.2}, "La 4f": {"electrons_per_atom": 0.1, "centre_eV": -1.11, "lower_mark_eV": -4.0, "upper_mark_eV": -0.1}, "Cu 3d": {"electrons_per_atom": 9.7, "centre_eV": -2.87, "lower_mark_eV": -3.1, "upper_mark_eV": -2.6}, "Ag 4d": {"electrons_per_atom": 9.7, "centre_eV": -5.23, "lower_mark_eV": -5.3, "upper_mark_eV": -5.1}}, "states_at_the_fermi_level_per_eV_per_atom": 0.89, "mean_states_per_eV_per_atom_in_ranges_from_the_fermi_level": {"−1.5 to 0 eV": 0.84, "−0.3 to 0 eV": 0.87, "0 to 0.3 eV": 1.0, "0 to 1.5 eV": 1.28}, "shares_at_the_fermi_level_percent": {"La 5d": 70, "La 4f": 8, "Cu 3d": 2, "Ag 4d": 2, "the rest": 18}, "states_at_the_fermi_level_per_eV_per_atom_of_its_element": {"La 5d": 1.05, "La 4f": 0.11, "Cu 3d": 0.11, "Ag 4d": 0.071}}, "structure": {"cell": {"a": 5.339, "b": 20.126, "c": 5.34}, "sites": [["La", "4c", 0, 0.0685, 0.25], ["La", "4c", 0, 0.2493, 0.25], ["La", "4c", 0, 0.4301, 0.25], ["Cu", "4c", 0, 0.8443, 0.25], ["Ag", "4c", 0, 0.6576, 0.25]], "relaxed_in": "r²SCAN", "starting_structure": "a calculated one from the Alexandria database"}, "ground_state": {"method": "r²SCAN", "program": "our DFT code", "energy_above_hull_meV_per_atom": 41, "magnetic_order": "antiferromagnetic"}, "notes_on_the_results": {"notes": ["Within 1.5 eV of the Fermi level the density of states, per eV and atom and averaged over about 0.1 eV, is highest (2.44) at the upper end of that range. Within 1.5 eV of the Fermi level it is lowest (0.52) at the lower end of that range."]}, "run_times": {"this_property": ["Our DFT code, r²SCAN single point with density of states (20 atoms, 147 k-points, 576-point k-mesh for the density of states, spin-polarised): 12 min on 16 vCPUs (Intel Xeon)."]}}